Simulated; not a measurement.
{"material": "amorphous Ge₃₆Si₂₇Te₃₇", "nominal_atomic_percent": {"Ge": 36.0, "Si": 27.0, "Te": 37.0}, "how_its_cells_were_made": "A learned potential (a NEP) cooled 6 melts of about 100 atoms (starting temperature 1200 K) at 0.7 K/ps, under 0.3 GPa, and another, PET-MAD, annealed them. VASP, in r²SCAN+rVV10 without spin, then relaxed each glass's atoms and volume at 0 K. The melts were cooled under a load, which was chosen to bring six trial glasses near their measured densities. So fast a quench leaves more disorder than a real glass has, and the composition may really crystallise or unmix.", "cell": "Number 6 of 6. One cell's values scatter about the glass's.", "atoms_in_the_cell": {"Ge": 36, "Si": 27, "Te": 37}, "structure": {"method": "A learned potential's quench, last relaxed in r²SCAN+rVV10 by our DFT code.", "cubic_cell_side_angstrom": 14.057, "positions_angstrom": {"Ge": [[2.32, 0.79, 2.36], [9.9, 3.14, 7.29], [12.69, 2.67, 0.17], [1.55, 12.01, 7.72], [4.72, 3.21, 11.8], [2.37, 1.3, 14.02], [9.25, 12.71, 7.09], [3.05, 4.55, 10.62], [10.63, 2.66, 12.95], [13.86, 5.31, 6.42], [1.84, 13.48, 9.78], [11.85, 10.33, 6.02], [3.81, 13.69, 12.89], [11.27, 11.91, 3.93], [6.22, 2.39, 2.02], [1.25, 11.52, 1.68], [13.75, 4.72, 8.79], [3.28, 6.98, 11.43], [1.58, 8.65, 5.64], [7.37, 0.37, 7.34], [3.33, 12.67, 2.29], [6.97, 9.67, 2.89], [11.32, 3.04, 3.71], [9.38, 10.6, 2.55], [11.7, 9.04, 10.44], [9.84, 9.1, 13.15], [3.26, 9.19, 3.86], [6.37, 4.84, 5.47], [10.27, 4.96, 2.42], [5.94, 8.35, 13.25], [3.85, 6.55, 7.97], [0.33, 1.46, 5.54], [7.96, 11.71, 10.75], [12.82, 0.22, 6.99], [6.11, 10.42, 0.59], [3.29, 13.0, 6.18]], "Si": [[5.2, 13.31, 7.74], [13.2, 11.94, 7.44], [12.4, 1.43, 2.23], [8.29, 3.98, 10.13], [4.96, 0.9, 11.22], [10.02, 1.83, 5.3], [0.47, 2.13, 12.72], [10.35, 0.64, 9.86], [12.37, 7.1, 5.91], [2.69, 1.3, 5.88], [13.74, 5.97, 10.89], [9.86, 12.51, 9.37], [0.4, 1.36, 10.39], [13.43, 3.53, 4.86], [12.44, 1.32, 9.09], [1.48, 3.19, 9.3], [10.87, 13.77, 5.64], [8.68, 5.04, 6.48], [8.52, 1.91, 8.97], [0.2, 0.53, 3.37], [11.71, 3.5, 8.88], [4.98, 12.58, 0.6], [10.5, 3.97, 10.9], [3.92, 0.53, 9.22], [5.44, 7.99, 3.8], [3.9, 11.55, 4.3], [3.19, 2.36, 7.93]], "Te": [[6.39, 11.66, 4.56], [6.9, 14.0, 1.37], [0.78, 4.21, 2.81], [0.83, 8.2, 11.16], [5.4, 8.27, 10.65], [2.19, 11.9, 11.88], [4.02, 6.74, 13.98], [11.38, 6.19, 11.82], [12.84, 8.56, 7.93], [13.39, 8.28, 3.93], [11.31, 13.33, 1.51], [8.16, 7.3, 0.06], [9.14, 10.19, 6.43], [0.11, 12.13, 4.0], [12.73, 5.2, 1.16], [7.47, 1.68, 4.98], [3.03, 9.83, 7.77], [5.8, 11.21, 8.99], [8.21, 6.09, 8.73], [13.73, 12.54, 13.86], [4.06, 3.3, 0.3], [10.01, 6.76, 5.1], [12.32, 11.75, 9.91], [5.08, 4.03, 8.23], [10.71, 0.17, 12.32], [8.99, 2.97, 0.9], [1.12, 4.64, 12.62], [9.02, 9.19, 10.38], [6.87, 4.59, 12.12], [8.49, 11.32, 13.83], [6.23, 5.79, 2.84], [11.22, 8.98, 1.64], [3.69, 2.51, 3.86], [7.36, 0.52, 11.51], [2.06, 9.08, 1.46], [2.29, 6.01, 5.76], [5.9, 7.56, 6.32]]}}, "density": {"method": "The volume that VASP's r²SCAN+rVV10 gave after the learned potential's quench.", "known_error": "It was about 4% under the measured density in 32 chalcogenide glasses and films.", "g_per_cm3": 4.84}, "thermal_conductivity": {"method": "Calculated by the harmonic theory of Allen and Feldman, in r²SCAN+rVV10 without spin, by our plane-wave PAW DFT code. That relaxed the cell's atoms again at its volume, to 0.003 eV/Å, and found its force constants by perturbation theory, at 300 eV and Γ. They were interpolated to 4×4×4 wavevectors. The long-ranged forces of the Born charges are left out in this cell, where the filled and empty levels at that k-point, which may be a defect's, lie within 0.5 eV, and the levels there are smeared by 0.05 eV. A mode's diffusivity sums its couplings to the others by the heat flux, and we gave that sum's delta function a Gaussian's standard deviation of 0.45 meV, which is four spacings of the lower half of the modes. The modes have Bose–Einstein statistics, and the structure is frozen at every temperature. Anharmonicity, the long free paths of sound waves, any electrons' heat and a film's interfaces are left out.", "known_error": "It usually reads low, and it failed its check on changes. For about 35 chalcogenide glasses and films at room temperature, it gave a median of about 0.75 of the measured value, and 0.6 to 1.15 for eight in ten. Most bulk selenides read about 0.7, as did Ge₂Sb₂Te₅, the best-measured film, while one laboratory's films and two Te-rich glasses mostly read high. It followed the changes among bulk Ge–Ga–Se glasses, but among like tellurides it did worse than assuming none. Other temperatures are unchecked, and many such glasses soften or crystallise below 600 K.", "at_300_k_w_per_m_k": 0.186, "along_x_y_and_z_at_300_k_w_per_m_k": [0.189, 0.163, 0.206], "by_temperature_w_per_m_k": {"100 K": 0.164, "150 K": 0.176, "200 K": 0.182, "250 K": 0.184, "300 K": 0.186, "400 K": 0.188, "500 K": 0.189, "600 K": 0.189}}, "run_times": ["r²SCAN+rVV10 relaxation, perturbation theory and Allen–Feldman sums in our DFT code (100 atoms): 771 s on 16 vCPUs (AMD EPYC)."]}